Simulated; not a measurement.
{"formula": "C20H26CuN4O8", "space_group": "P-1", "property": "magnetic ground state among collinear orders", "method": {"name": "r²SCAN+rVV10", "program": "dft", "known_error": "On insulators without a U in our tests, it told rightly whether a magnet has a net moment or is an antiferromagnet in 124 of 135, missed measured ordered moments by 0.4 μB on average, and gave an order to 9 of 22 that really have none. Its competing phases and elements may have used any of our builds. Put on one zero, their energies agreed within 0.13 meV per atom in nine of ten, but about one magnetic run in fifty ended in another state."}, "notes": ["The moments are spins alone, and a site's is that within a sphere whose radius is about 0.4 of its atom's shortest bond.", "A label such as N2 counts that element's sites, in the structure's order.", "r²SCAN binds monovalent Cu in oxides too weakly against divalent Cu and the metal, by about 0.1 eV for each Cu atom in our test against measurement. So it makes Cu₂O unstable against CuO and Cu, though the real one is stable.", "Without a U, the gap in r²SCAN+rVV10 of a compound with moments on an open d shell can be several times too narrow."], "caution": "Some of these results are doubtful; see the notes after them.", "values": {"magnetic_order": "antiferromagnetic", "kind_of_order_is_decided_in_this_method": true, "net_moment_μB_per_formula_unit": 0.0, "site_moments_μB": {"N2": [0.05, -0.05], "Cu": [0.63, -0.63], "O1": [0.07, -0.07]}, "list_of_orders": [{"order": "the ground state's order (spins opposed in none of the Cu–Cu pairs at 6.06 Å, all at 7.03 Å and none at 12.90 Å)", "energy_meV_per_magnetic_atom": -1.1}, {"order": "spins opposed in none of the Cu–Cu pairs at 6.06 Å, all at 7.03 Å and all at 12.90 Å", "energy_meV_per_magnetic_atom": -1.1}, {"order": "spins opposed in all of the Cu–Cu pairs at 6.06 Å, none at 7.03 Å and all at 12.90 Å", "energy_meV_per_magnetic_atom": -1.0}, {"order": "spins opposed in all of the Cu–Cu pairs at 6.06 Å, none at 7.03 Å and none at 12.90 Å", "energy_meV_per_magnetic_atom": -1.0}, {"order": "parallel spins", "energy_meV_per_magnetic_atom": 0}]}, "structure": {"cell": {"a": 6.056, "b": 7.027, "c": 13.034, "alpha": 89.88, "beta": 104.76, "gamma": 100.8}, "sites": [["N", "2i", 0.0201, 0.7588, 0.4639], ["N", "2i", 0.1995, 0.2237, 0.9662], ["H", "2i", 0.0656, 0.3662, 0.0451], ["H", "2i", 0.2139, 0.3092, 0.6861], ["H", "2i", 0.1248, 0.6782, 0.6163], ["H", "2i", 0.0873, 0.0595, 0.6585], ["H", "2i", 0.2082, 0.0378, 0.2644], ["H", "2i", 0.2347, 0.5726, 0.819], ["H", "2i", 0.306, 0.172, 0.5969], ["H", "2i", 0.233, 0.6712, 0.3763], ["H", "2i", 0.3292, 0.9096, 0.4355], ["H", "2i", 0.3106, 0.7639, 0.1777], ["H", "2i", 0.3285, 0.355, 0.3214], ["H", "2i", 0.3587, 0.7047, 0.5151], ["H", "2i", 0.4764, 0.3671, 0.9166], ["Cu", "1a", 0, 0, 0], ["C", "2i", 0.0237, 0.2837, 0.4427], ["C", "2i", 0.1569, 0.1922, 0.6246], ["C", "2i", 0.2484, 0.7612, 0.4471], ["C", "2i", 0.2777, 0.869, 0.8714], ["C", "2i", 0.3341, 0.7178, 0.8189], ["C", "2i", 0.3529, 0.0608, 0.2284], ["C", "2i", 0.3637, 0.2277, 0.9191], ["C", "2i", 0.4077, 0.0611, 0.8711], ["C", "2i", 0.409, 0.9104, 0.1788], ["C", "2i", 0.484, 0.2489, 0.2298], ["O", "2i", 0.1094, 0.8288, 0.9186], ["O", "2i", 0.1859, 0.4029, 0.0057], ["O", "2i", 0.2112, 0.2794, 0.4217], ["O", "2i", 0.4382, 0.4014, 0.2778]], "relaxed_in": "r²SCAN+rVV10", "starting_structure": "a measured one from the Crystallography Open Database"}, "ground_state": {"method": "r²SCAN+rVV10", "program": "dft", "energy_above_hull_meV_per_atom": 241}, "notes_on_the_results": {"notes": ["By their coarse meshes of k-points, the list's energies can be several meV off.", "The crystal's relaxation moved far from the starting structure.", "Its volume ends 8% smaller than in the measured structure from which it began. The calculation leaves out thermal and zero-point expansion.", "Spins are parallel out to 6.06 Å, and opposed in all of the Cu–Cu pairs at 7.03 Å and in all at 8.37 Å. The spins form alternating (010) layers, 6.9 Å apart. With its spins parallel, the net moment is 1.00 μB per formula unit, which counts the spin outside the spheres too.", "This is the lowest state found from nine collinear starts. The list's distances and energies, per Cu, are from rougher runs with fewer k-points, on the structure relaxed from parallel spins. With the full k-points, and relaxed only where that promised a gain, this state lies 1.1 meV per Cu below parallel spins. Relaxing this order promised next to no gain, so its structure is the one to which the parallel start relaxed. The list leaves out further states, from −0.3 up."]}}